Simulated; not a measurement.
{"film": "amorphous In–Zn oxide (In:Zn = 1:5)", "defect": "one added H", "method": "Plane-wave PAW DFT in VASP 6.6.1, with the potentials In_d, Ga_d_GW, Zn, O and H, at 450 eV, in a periodic amorphous cell of about 72 metal atoms, made self-consistent at the one k-point (¼, ¼, ¼). Each run begins with a rough one in PBEsol, which in a charged cell gives a BRMIX warning, as it starts from neutral atoms. Every run is a single point at a structure that r²SCAN relaxed in our DFT code, in a cell that a learned potential had quenched. A defect's structure is a minimum from a search about one site. It needn't be the lowest there, nor its charge the stable one. The cell has one defect for about 100 O, and a uniform background cancels any charge. Its O are matched to the perfect film's by the least movement, which also names any vacant site, and a distance from the defect is from the nearest of that site and its H. r²SCAN and LAK are meta-GGAs, and HSE06 is a screened hybrid. A shift is a core electron's binding energy, as XPS sees it, less its element's mean in the perfect cell. An initial-state shift has no hole, and is that of the depth of r²SCAN's 1s level, for the metals too. A shift with the hole comes from the cost in total energy of taking an electron from one atom's O 1s, In 3d, Ga 2p or Zn 2p shell and out of the cell, while the valence electrons relax, without spin, and the atoms and the other core electrons are held. That cost less the 1s level's depth is set against its mean over eight O, or two atoms of that metal, drawn at random from the perfect cell, and the difference is added to the initial-state shift. A defect's cell is aligned with the perfect one on the levels of the half of the atoms that lie furthest from the defect. The atoms described are any hydroxyl's O, the nearest metal to any H on metal and, where electrons are trapped, the nearby metal or pair of metals whose spheres gain most s electrons in r²SCAN. Beside an H, those must also match the metals that hold the electrons in our DFT code. If that leaves no O or no metal, the most changed one is added, which is that within 4 Å whose 1s level the defect moves most, up or down. In, Ga and Zn count as bonded to O within 2.65, 2.35 and 2.5 Å, and to H within 2.45, 2.2 and 2.25, and H to O within 1.3.", "film's_making": "The film is modelled by 6 cubic, periodic and stoichiometric cells of 150 atoms, with no surface and no hydrogen of their own. A learned potential cooled each from a melt, at 30 K/ps from 1,900 to 700 K, at no pressure. Most compositions were cooled more slowly, but those like this one then tend to crystallise. 2 more of this film's cells were dropped for beginning to crystallise. r²SCAN relaxed the cells to zero pressure, though a cube keeps a shear stress of about 1 GPa, and aged them: it put a vacancy (neutral, and +2) or a proton at each O, or a hydride beside each metal atom, relaxed, undid that and relaxed again, and kept any form that was over 0.04 eV lower with no O–O or metal–metal bond. A wider search can still find lower ones. A sputtered or ALD film isn't made so, and its structure may differ.", "known_errors": "An initial-state shift can have the wrong sign beside a defect: in our first 450 or so defects, r²SCAN's hole added 0.4 to 1.0 eV at a hydroxyl, and took 0.3 to 1.0 eV from a metal with trapped electrons, 0.2 ± 0.1 from a hydride's metal and 0.1 ± 0.2 from an O beside a vacancy. Beside a charged defect that was alone, with no free carriers, the shifts would be roughly 0.2 eV higher for each positive charge and lower for each negative one, which can be 100% of them, and that isn't added. The few drawn atoms leave the zero of the shifts with a hole unsure by about 0.04 eV, or 8% of a shift of 0.5 eV. In five defects' cells, a cutoff of 600 eV or four k-points moved r²SCAN's shifts by at most 0.01 eV, or 2% of their mean size. Between gases, such shifts were within about 5% of those of PySCF with all electrons, though each metal had only two or three gases. No larger cell was tried, and no second code has repeated a film.", "lab_check": "Against hydroxyls' measured O 1s shifts in eight crystalline hydroxides and oxyhydroxides, r²SCAN's were 14% (0.16 eV) off on average, mostly too small, which passes our bar of 25%. LAK's and HSE06's were 12% off. In amorphous InGaZnO₄, ZnGa₂O₄ and ZnAl₂O₄, seven separations of O 1s from a metal's line, less the same in that metal's own oxide, were 92% (0.23 eV) off in r²SCAN, which misses that bar, though the sources themselves scatter by 0.1 to 0.3 eV. The shifts of metal–metal bonds in GaSe and InSe had the right sign and were 33% too small, but are too few for a test. No shift at a vacancy or a hydride was checked.", "series": "XPS shifts: added H atoms in amorphous In–Zn oxide (In:Zn = 1:5)", "cell": {"name": "cell 1, site 131", "atoms_with_no_defect": "In12 Zn60 O78", "side_Å": 12.31, "film's_density_g/cm³": 5.92}, "charge": "−1", "hydrogen_is": "H on metal", "atoms_within_4_Å_of_the_defect_or_described_below,_by_their_numbers_in_this_cell,_xyz_in_Å": "H 150: 0.00 0.00 0.00; Zn 68: 0.88 1.06 -1.03; Zn 58: 0.00 -1.55 1.12; Zn 35: -0.89 -1.21 -1.71; O 131: 0.85 -0.20 2.32; O 119: 0.87 -0.28 -2.42; Zn 47: 1.99 1.00 1.37; O 128: -0.55 -2.69 -0.44; O 85: -2.34 0.16 -1.68; O 113: -0.34 2.45 -1.66; Zn 32: -0.61 0.84 2.96; O 84: 2.25 2.18 -0.10; O 83: -0.65 2.47 1.91; Zn 61: -0.90 3.06 0.08; O 130: -1.85 -2.06 2.04; Zn 31: -3.27 1.14 -0.32; O 76: 1.56 -2.72 1.63; Zn 45: -1.43 1.49 -2.91; O 82: 3.57 -0.29 1.44; Zn 52: 2.28 -1.57 -2.70", "about_this_form": ["This form came from a search for H on metal, which usually isn't the lowest at this charge: in r²SCAN a hydroxyl beside a metal–metal bond is often lower."], "atoms": [{"line": "O 1s of atom 84", "is": "the most changed O within 4 Å", "neighbours_(and_how_many_O_each_metal_has)": "Zn at 1.90 Å (4 O), Zn at 2.00 Å (4 O), Zn at 2.00 Å (3 O), In at 2.37 Å (6 O)", "from_the_defect_Å": 3.14, "in_the_perfect_film": "Zn at 1.88 Å (4 O), Zn at 1.99 Å (4 O), Zn at 2.21 Å (5 O), In at 2.22 Å (6 O)", "moved_from_there_Å": 0.19, "initial-state_shift_in_r²SCAN_eV": 0.19, "of_which_the_change_from_the_perfect_film_eV": 0.3, "shift_with_the_hole_eV": {"r²SCAN": 0.11, "LAK": 0.13, "HSE06": 0.13}}, {"line": "Zn 2p of atom 68", "is": "the nearest metal to an H on metal", "neighbours": "O at 1.93, 1.96 and 2.00 Å; H at 1.72 Å; nearest metal Zn at 2.65 Å", "from_the_defect_Å": 1.72, "in_the_perfect_film": "O at 1.95, 1.99, 2.00 and 2.10 Å; nearest metal Zn at 2.74 Å", "moved_from_there_Å": 1.04, "initial-state_shift_in_r²SCAN_eV": 0.61, "of_which_the_change_from_the_perfect_film_eV": 0.33, "shift_with_the_hole_eV": {"r²SCAN": 0.26, "LAK": 0.24, "HSE06": 0.27}}], "other_atoms_within_4_Å": {"columns": "the atom (and its neighbours), its distance from the defect in Å, its initial-state shift in r²SCAN, and the change in that from the perfect film, in eV", "rows": ["Zn 58 (4 O and 1 H, was 4 O) 1.91 0.11 0.00", "Zn 35 (4 O) 2.28 -0.21 -0.01", "O 131 (InZn3) 2.48 0.03 -0.30", "O 119 (Zn4) 2.59 0.02 -0.18", "Zn 47 (4 O) 2.61 0.37 0.08", "O 128 (Zn4) 2.79 0.01 -0.22", "O 85 (InZn3) 2.88 -0.02 -0.08", "O 113 (Zn4) 2.98 0.21 -0.01", "Zn 32 (4 O) 3.13 0.23 0.08", "O 83 (Zn4) 3.19 0.18 0.09", "Zn 61 (4 O) 3.19 0.10 0.02", "O 130 (Zn4) 3.44 0.06 -0.05", "Zn 31 (4 O) 3.48 0.23 0.07", "O 76 (InZn3) 3.53 -0.24 -0.04", "Zn 45 (4 O) 3.57 -0.23 -0.10", "O 82 (InZn3) 3.86 0.16 0.01", "Zn 52 (4 O) 3.86 -0.10 0.03"]}, "initial-state_shifts_in_r²SCAN_of_the_cell's_78_O": {"mean_change_from_the_perfect_film_of_the_10_within_4_Å_eV": -0.05, "greatest_eV": {"here": 0.9, "at_the_same_sites_in_the_perfect_film": 1.0}, "number_over_+0.8_eV": {"here": 1, "at_the_same_sites_in_the_perfect_film": 1}}, "rough_addition_to_the_shifts_beside_the_defect_if_it_were_alone,_with_no_background_or_free_carriers,_as_a_point_charge_in_the_film's_calculated_static_permittivity_eV": -0.23, "mean_seconds_for_one_hole_on_16_vCPUs,_with_the_last_two_starting_from_r²SCAN's_orbitals": {"the start in PBEsol": 154, "r²SCAN": 232, "LAK": 402, "HSE06": 1304}, "run_times": ["r²SCAN ground state, with core levels and field gradients, in VASP, 2 runs (150 to 151 atoms): 479 to 524 s each on 16 vCPUs (AMD EPYC).", "single points with a core hole in r²SCAN, then LAK, then HSE06, in VASP, 2 runs (151 atoms): 2,017 to 2,170 s each on 16 vCPUs (Intel Xeon).", "LAK ground state, with core levels and field gradients, in VASP (151 atoms): 429 s on 16 vCPUs (Intel Xeon).", "HSE06 ground state, with core levels and field gradients, in VASP (151 atoms): 2,329 s on 16 vCPUs (AMD EPYC)."]}